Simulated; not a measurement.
{"material": "amorphous SiO₂/largely crystalline HfO₂ with an oxide layer of Bi, at 3.6×10¹⁴ cations/cm²", "family": "thinner and thicker dipole layers between amorphous silica and largely crystalline hafnia", "design": {"dopant": "Bi", "codopant": null, "share": 50, "cations": 4}, "added_cations_1e14_per_cm2": {"Bi": 3.63}, "method": "Learned potentials made this structure. NEP89 quenched the two films, and PET-MAD relaxed them, and then, with every mass set to 25 u, melted the middle of the stack at 5000 K, held it at 3200 K for 4.5 ps, cooled it to 1400 K in 9 ps and then to 100 K, and relaxed it. r²SCAN at 500 eV (PAW, Γ point, dipole correction) then relaxed it for up to 12 steps, towards 0.12 eV/Å. Atoms tagged 0 stayed where the potentials put them, and those tagged 2 moved as one body. The undoped stacks' and crystalline oxides' values were calculated beforehand in the DFT code, with the same PAW files. A threshold shift is the vacuum step of a blank, which is the same stack with a layer of HfO₂, less this stack's. The blank's layer has as many cations as this one. What HSE06 adds to the blank is taken from a blank with eight. No cell was tested for whether bonds still join the silica to the hafnia.", "check_against_measurements": "At this dose the method failed its check. With La, Al and Y, mean shifts from the blank were 0.165 V off, where predicting no shift gives 0.166, though the three came out in the measured order. From the stack with no layer, which wasn't the check's zero, they were 0.05 V off. The measured values were interpolated or scaled from other doses, and the other elements and quantities are unchecked at this one. No measured shift was compared for Bi.", "limits": "There is no silicon channel, gate metal or fixed charge, and the layer was put at the interface by hand. The potentials have no explicit long-range electrostatics. PET-MAD's energies favour large dipoles more than r²SCAN's do, so it probably exaggerates differences between layers. The slab's free faces can set its gap. The melt's height is fixed by an assumed volume for each oxide, which the added thickness mostly repeats.", "note": "This is one small glass. Its step scatters from glass to glass by 0.6 to 1.2 V, depending on the layer, so only the mean of many is a prediction. A state's shares are as the DFT code divides it among the atoms, and another division would give other shares.", "zero_of_the_shifts": "The blank only adds HfO₂ to HfO₂, which should shift nothing, yet its vacuum step lies 0.21 ± 0.05 V from that of the stack with no layer, for an unknown cause. So the zero of these shifts is unsure by about that much, and those from the blank were mostly more negative than the measured ones.", "threshold_shift_of_all_cells_V": {"mean": -0.483, "standard_error": 0.069, "cells": 128, "mean_from_the_stack_with_no_layer": -0.269}, "r2SCAN": {"vacuum_step_hafnia_less_silica_eV": -2.53, "slab_gap_eV": 1.681, "highest_filled_state_shares": {"Si": 0.05, "O": 0.94, "Hf": 0.0, "Bi": 0.0}, "lowest_empty_state_shares": {"Si": 0.02, "O": 0.42, "Hf": 0.02, "Bi": 0.54}, "threshold_shift_V": 0.999, "largest_force_left_eV_per_angstrom": 0.61, "dopants": {"Bi": {"effective_coordination_number": 3.32, "oxygen_bond_angstrom": 2.193, "share_of_its_oxygens_on_Si": 0.38, "share_of_its_oxygens_on_Hf": 0.69}}, "Si_O_Si_bridges": 43, "oxygens_on_one_Si": 10, "O_O_bonds": 0}, "structure_from_the_learned_potentials": {"cell_angstrom": [10.5, 10.5, 28.0], "elements": "Si O O Si O O O O O O O O O O Si O O O O Si O Si O Si O O O Si O O Si O Si Si O O O O O Si O O Si Si Si Si Si O O O O O O Si Si O O O Si Si Si Si O O O O O O Si Si O O O O Hf O O Hf Hf O O Hf O O O O O Hf Hf O O Hf Hf O O Hf O O O O O Hf O O O Hf Hf Hf O O Hf O O O Hf O O O O O O O O Hf O Hf Hf Hf Hf O O O O O O O O Hf Hf Hf Hf O O O O Bi O Bi Bi O O O Bi O", "tags": "1001111100110100100000001010110110011001000101000001100100111100111110012212212222211111122211212111212122211212122211221122112121112212122211111111111111", "positions_angstrom": [[5.495, 5.158, 9.842], [6.033, 1.217, 6.28], [3.886, 8.082, 8.596], [3.272, 4.533, 11.651], [1.16, 1.003, 12.147], [10.249, 6.836, 11.492], [10.415, 0.63, 9.487], [6.791, 4.371, 10.496], [4.447, 2.524, 8.006], [1.002, 2.716, 5.243], [2.684, 3.099, 12.223], [7.921, 2.192, 11.498], [8.086, 0.843, 7.965], [1.536, 7.654, 9.76], [3.244, 1.565, 8.536], [6.092, 9.52, 7.812], [2.047, 5.544, 11.338], [9.304, 9.105, 8.014], [6.905, 5.936, 6.008], [1.547, 9.244, 5.847], [5.449, 5.414, 8.259], [9.769, 4.477, 8.475], [0.288, 3.91, 7.375], [2.596, 6.413, 5.97], [6.455, 0.17, 12.296], [10.462, 9.365, 5.567], [8.044, 10.204, 10.218], [6.982, 0.121, 6.982], [4.206, 5.054, 12.846], [4.162, 4.324, 10.3], [2.14, 1.703, 5.858], [9.051, 4.525, 12.026], [4.004, 8.526, 14.552], [4.805, 9.402, 8.783], [7.857, 9.764, 5.914], [8.999, 3.477, 9.478], [2.627, 7.709, 14.452], [8.753, 5.523, 7.785], [1.642, 5.239, 5.372], [2.548, 1.603, 11.589], [5.622, 3.816, 6.107], [9.032, 7.354, 5.951], [8.516, 5.862, 6.221], [7.88, 0.556, 11.551], [4.952, 2.414, 6.456], [0.068, 0.367, 13.153], [9.152, 8.893, 6.379], [4.192, 6.049, 5.95], [2.104, 0.169, 5.306], [2.278, 7.878, 5.265], [9.487, 4.816, 5.36], [2.703, 1.812, 10.016], [0.619, 9.435, 13.63], [5.515, 5.344, 6.623], [2.284, 7.912, 8.347], [5.085, 9.549, 10.4], [2.138, 6.531, 7.525], [2.01, 1.713, 7.494], [9.111, 10.48, 8.935], [0.91, 6.338, 10.482], [9.364, 6.074, 12.624], [8.211, 3.671, 10.877], [3.814, 0.082, 8.374], [1.738, 9.137, 7.45], [0.254, 5.327, 9.444], [9.038, 0.139, 12.623], [5.511, 6.603, 10.564], [3.796, 0.687, 12.115], [4.974, 10.093, 11.911], [0.465, 4.179, 5.785], [3.65, 2.209, 5.508], [4.627, 8.889, 13.012], [7.361, 10.098, 22.691], [2.113, 3.087, 22.708], [7.804, 8.108, 18.719], [2.113, 10.091, 22.696], [4.556, 6.584, 22.757], [4.948, 10.389, 17.081], [5.985, 3.087, 21.217], [9.8, 3.091, 22.754], [7.36, 3.094, 22.684], [0.74, 10.092, 21.224], [9.802, 6.594, 22.748], [0.988, 1.278, 17.112], [6.244, 6.638, 19.072], [9.514, 8.899, 15.82], [10.235, 6.39, 14.006], [4.985, 3.346, 17.494], [7.685, 4.868, 18.705], [2.113, 6.594, 22.707], [4.556, 3.082, 22.752], [0.742, 3.093, 21.233], [2.256, 4.755, 18.62], [1.569, 4.006, 16.766], [10.126, 4.842, 20.939], [2.404, 8.474, 18.56], [2.149, 8.339, 20.745], [1.549, 6.621, 18.974], [6.279, 10.131, 18.927], [4.456, 3.782, 15.574], [7.397, 8.341, 20.74], [0.699, 7.938, 14.836], [10.124, 8.343, 20.933], [3.526, 3.096, 18.934], [2.152, 4.844, 20.752], [8.655, 8.342, 22.322], [3.405, 1.334, 22.33], [7.527, 1.276, 18.569], [3.926, 9.876, 15.407], [7.399, 4.849, 20.735], [2.39, 1.411, 18.636], [4.556, 10.084, 22.755], [8.894, 6.477, 18.745], [9.802, 10.092, 22.747], [8.652, 1.342, 22.318], [7.396, 1.342, 20.733], [8.943, 1.237, 16.891], [6.473, 4.819, 17.106], [10.124, 1.345, 20.934], [4.869, 1.335, 20.933], [3.522, 10.294, 18.677], [3.953, 5.327, 17.773], [4.874, 4.838, 20.942], [3.405, 8.334, 22.33], [6.321, 3.135, 19.158], [5.326, 6.634, 17.073], [8.652, 4.842, 22.322], [10.322, 10.086, 17.287], [5.986, 10.088, 21.222], [0.932, 3.123, 19.098], [3.635, 1.638, 16.883], [1.002, 10.049, 19.058], [2.149, 1.347, 20.745], [4.873, 8.336, 20.939], [6.147, 1.669, 17.172], [7.362, 6.593, 22.701], [6.633, 10.104, 15.951], [0.743, 6.592, 21.23], [5.991, 6.588, 21.227], [3.408, 4.835, 22.335], [10.301, 2.945, 17.262], [5.125, 7.461, 15.159], [1.283, 8.626, 16.855], [7.155, 7.623, 16.874], [7.912, 6.702, 12.874], [7.521, 8.557, 14.986], [10.328, 1.376, 14.422], [2.73, 2.819, 15.229], [5.703, 6.565, 12.627], [8.83, 9.881, 18.602], [4.203, 8.184, 17.648], [9.297, 3.674, 15.722], [8.377, 2.032, 14.915], [8.798, 3.183, 18.58]]}, "structure_after_r2SCAN": {"cell_angstrom": [10.5, 10.5, 28.0], "elements": "Si O O Si O O O O O O O O O O Si O O O O Si O Si O Si O O O Si O O Si O Si Si O O O O O Si O O Si Si Si Si Si O O O O O O Si Si O O O Si Si Si Si O O O O O O Si Si O O O O Hf O O Hf Hf O O Hf O O O O O Hf Hf O O Hf Hf O O Hf O O O O O Hf O O O Hf Hf Hf O O Hf O O O Hf O O O O O O O O Hf O Hf Hf Hf Hf O O O O O O O O Hf Hf Hf Hf O O O O Bi O Bi Bi O O O Bi O", "tags": "1001111100110100100000001010110110011001000101000001100100111100111110012212212222211111122211212111212122211212122211221122112121112212122211111111111111", "positions_angstrom": [[5.543, 5.219, 9.859], [6.033, 1.217, 6.28], [3.886, 8.082, 8.596], [3.137, 4.615, 11.612], [1.362, 0.879, 12.137], [10.122, 6.877, 11.432], [10.054, 0.636, 9.886], [6.77, 4.306, 10.513], [4.447, 2.524, 8.006], [1.002, 2.716, 5.243], [2.634, 3.123, 12.111], [8.03, 2.171, 11.479], [8.086, 0.843, 7.965], [1.494, 7.703, 9.745], [3.244, 1.565, 8.536], [6.092, 9.52, 7.812], [1.919, 5.606, 11.329], [9.304, 9.105, 8.014], [6.905, 5.936, 6.008], [1.547, 9.244, 5.847], [5.449, 5.414, 8.259], [9.769, 4.477, 8.475], [0.288, 3.91, 7.375], [2.596, 6.413, 5.97], [6.634, 0.2, 12.258], [10.462, 9.365, 5.567], [7.847, 10.033, 10.162], [6.982, 0.121, 6.982], [3.878, 5.087, 12.978], [4.156, 4.485, 10.365], [2.14, 1.703, 5.858], [9.027, 4.545, 12.04], [4.322, 8.7, 14.435], [4.805, 9.402, 8.783], [7.857, 9.764, 5.914], [9.008, 3.484, 9.474], [2.962, 7.846, 14.426], [8.753, 5.523, 7.785], [1.642, 5.239, 5.372], [2.67, 1.592, 11.56], [5.622, 3.816, 6.107], [9.032, 7.354, 5.951], [8.516, 5.862, 6.221], [8.06, 0.528, 11.411], [4.952, 2.414, 6.456], [0.256, 0.149, 13.019], [9.152, 8.893, 6.379], [4.192, 6.049, 5.95], [2.104, 0.169, 5.306], [2.278, 7.878, 5.265], [9.487, 4.816, 5.36], [2.693, 1.82, 9.993], [0.747, 9.172, 13.333], [5.515, 5.344, 6.623], [2.284, 7.912, 8.347], [5.129, 9.595, 10.359], [2.138, 6.531, 7.525], [2.01, 1.713, 7.494], [8.998, 10.416, 8.991], [0.815, 6.411, 10.447], [9.395, 6.085, 12.651], [8.23, 3.663, 10.872], [3.814, 0.082, 8.374], [1.738, 9.137, 7.45], [0.229, 5.368, 9.418], [9.192, 0.099, 12.541], [5.681, 6.632, 10.637], [4.022, 0.822, 12.06], [5.162, 10.169, 11.842], [0.465, 4.179, 5.785], [3.65, 2.209, 5.508], [4.796, 8.921, 12.853], [8.034, 10.588, 22.317], [2.787, 3.577, 22.334], [8.431, 8.643, 18.306], [2.787, 10.582, 22.322], [5.23, 7.074, 22.383], [5.568, 10.91, 16.687], [6.659, 3.577, 20.843], [10.474, 3.581, 22.38], [8.034, 3.584, 22.31], [1.414, 10.582, 20.85], [10.476, 7.084, 22.374], [1.606, 1.775, 16.674], [6.904, 7.106, 18.747], [9.928, 8.974, 15.709], [10.392, 6.412, 13.937], [5.621, 3.781, 17.157], [8.338, 5.386, 18.334], [2.786, 7.084, 22.333], [5.23, 3.572, 22.378], [1.416, 3.584, 20.859], [2.849, 5.214, 18.262], [2.103, 4.664, 16.386], [10.799, 5.332, 20.565], [2.931, 8.941, 18.201], [2.823, 8.83, 20.37], [2.104, 7.072, 18.658], [6.918, 10.63, 18.526], [5.244, 4.29, 15.219], [8.071, 8.832, 20.365], [0.987, 7.914, 14.744], [10.797, 8.833, 20.559], [4.135, 3.53, 18.564], [2.826, 5.334, 20.377], [9.329, 8.832, 21.947], [4.078, 1.825, 21.956], [8.171, 1.778, 18.222], [4.418, 10.09, 15.215], [8.072, 5.34, 20.361], [3.004, 1.859, 18.21], [5.23, 10.574, 22.381], [9.513, 7.004, 18.222], [10.476, 10.582, 22.373], [9.326, 1.832, 21.944], [8.07, 1.833, 20.359], [9.51, 1.707, 16.63], [7.126, 5.314, 16.768], [10.798, 1.835, 20.56], [5.543, 1.825, 20.559], [4.147, 10.738, 18.243], [4.579, 5.695, 17.472], [5.548, 5.328, 20.568], [4.078, 8.824, 21.956], [6.979, 3.603, 18.793], [5.896, 7.05, 16.844], [9.326, 5.332, 21.948], [10.902, 10.549, 16.796], [6.66, 10.578, 20.848], [1.574, 3.576, 18.71], [4.322, 2.114, 16.489], [1.619, 10.597, 18.657], [2.822, 1.837, 20.371], [5.546, 8.826, 20.565], [6.84, 2.154, 16.779], [8.036, 7.083, 22.326], [7.214, 10.683, 15.379], [1.417, 7.083, 20.856], [6.665, 7.078, 20.853], [4.082, 5.325, 21.961], [10.935, 3.421, 16.788], [5.536, 7.675, 14.908], [1.764, 9.028, 16.54], [7.509, 8.307, 16.564], [7.944, 6.685, 13.038], [8.01, 8.964, 14.58], [10.577, 0.949, 14.437], [3.394, 3.618, 14.738], [5.802, 6.409, 12.734], [9.497, 10.346, 18.23], [4.679, 8.476, 17.425], [10.062, 3.793, 15.085], [8.784, 2.186, 14.628], [9.46, 3.755, 18.109]]}, "run_times": ["melt and quench of 2 cells with the learned potential PET-MAD, 64 runs (154 atoms): 1,754 to 5,091 s each on 4 vCPUs (AMD EPYC, Intel Xeon).", "r²SCAN relaxation, 128 runs (154 atoms): 95 to 1,143 s each on 16 vCPUs (AMD EPYC, Intel Xeon).", "HSE06 single point, 4 runs (154 atoms): 344 to 1,081 s each on 16 vCPUs (AMD EPYC, Intel Xeon)."]}